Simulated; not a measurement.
{"formula": "Sr2Pt3ZnSn4", "space_group": "P-4m2", "property": "relaxed structure and formation energy", "method": {"name": "r²SCAN", "program": "our DFT code", "known_error": "On alloys and other crystals with few anions or none in our tests, it missed measured formation enthalpies by 0.05 eV per atom and volumes by 1.5% on average. Its competing phases and elements may have used any of our builds. Put on one zero, their energies agreed within 0.13 meV per atom in nine of ten, but about one magnetic run in fifty ended in another state."}, "notes": ["A learned potential took the relaxation's first steps, and DFT finished it. No distortion of lower symmetry was looked for, except any that an order of spins or orbitals brings, so the crystal may be unstable against one.", "The values with spin–orbit coupling rest on a further run, with no atom moved. All the others leave it out. In our tests on six compounds, our DFT code and VASP differed by 0.01 eV per atom on average in the coupling's effect on the formation energy.", "The hull is built from a list of measured and predicted phases of these elements, in the same method. Most of those were relaxed by a learned potential and then loosely by DFT, which in a few left the potential's cell as it was.", "In our tests the cohesive energies of 22 transition metals missed by 0.4 eV per atom on average, and a compound carries its elements' errors in proportion.", "The states at the Fermi level are averaged over about 0.1 eV.", "A label such as Pt1 counts that element's sites, in the structure's order.", "The formation energy is relative to fcc Sr (ferromagnetic in r²SCAN, unlike the real metal; the moments lower that metal by about 8 meV per Sr atom), fcc Pt, hcp Zn and grey Sn.", "Our list of phases has no other structure of this formula, so none was compared.", "r²SCAN puts grey tin, the reference for Sn, about 0.1 eV per atom too far below white tin, the metal (against the real difference in Mehl et al., arXiv:2010.07168). So a metal's formation energy can be about 0.1 eV too high for each Sn atom, as our fit to measured intermetallics also finds, with a wide scatter. That changes its energy above the hull only where elemental Sn is a competing phase."], "structure": {"cell": {"a": 4.609, "c": 10.954}, "sites": [["Sr", "2g", 0, 0.5, 0.2453], ["Pt", "1a", 0, 0, 0], ["Pt", "2g", 0, 0.5, 0.6264], ["Zn", "1b", 0.5, 0.5, 0], ["Sn", "1c", 0.5, 0.5, 0.5], ["Sn", "1d", 0, 0, 0.5], ["Sn", "2g", 0, 0.5, 0.8689]], "relaxed_in": "r²SCAN", "before_relaxation": {"source": "a calculated one from the Alexandria database", "space_group": "P-4m2", "cell": {"a": 4.665, "c": 10.964}, "sites": [["Sr", "2g", 0, 0.5, 0.2439], ["Pt", "1a", 0, 0, 0], ["Pt", "2g", 0, 0.5, 0.6263], ["Zn", "1b", 0.5, 0.5, 0], ["Sn", "1c", 0.5, 0.5, 0.5], ["Sn", "1d", 0, 0, 0.5], ["Sn", "2g", 0, 0.5, 0.8692]]}}, "values": {"formation_energy_eV_per_atom": -0.754, "energy_above_hull_meV_per_atom": 23, "cohesive_energy_eV_per_atom": 4.27, "band_gap_eV": 0.0, "states_at_fermi_level_per_eV_per_atom": 0.39, "unenhanced_sommerfeld_coefficient_mJ_per_K2_per_mol_of_atoms": 0.93, "density_g_per_cm3": 9.28, "volume_Å3_per_atom": 23.27, "magnetic_order": "none", "formation_energy_with_spin_orbit_eV_per_atom": -0.734, "band_gap_with_spin_orbit_eV": 0.0, "states_at_fermi_level_with_spin_orbit_per_eV_per_atom": 0.4, "dimensions_of_bonding": 3, "is_polar": false, "nearest_neighbours_Å": {"Pt–Sn": 2.66, "Zn–Sn": 2.72, "Sr–Sn": 3.49}, "neighbours": {"Sr": "8 Sn (4 at 3.49 and 4 at 3.62 Å), 6 Pt (2 at 3.54 and 4 at 3.55 Å) and 2 Zn at 3.54 Å [1 more Sn at 4.12 Å]", "Pt1": "4 Sn at 2.72 Å, 4 Zn at 3.26 Å and 4 Sr at 3.54 Å", "Pt2": "5 Sn (1 at 2.66 and 4 at 2.69 Å) and 4 Sr at 3.55 Å", "Zn": "4 Sn at 2.72 Å, 4 Pt at 3.26 Å and 4 Sr at 3.54 Å", "Sn1 and Sn2": "4 Pt at 2.69 Å, 4 Sn at 3.26 Å and 4 Sr at 3.62 Å [distorted cuboctahedron]", "Sn3": "3 Pt (1 at 2.66 and 2 at 2.72 Å), 2 Zn at 2.72 Å and 4 Sr at 3.49 Å [1 more Sr at 4.12 Å]"}, "lowest_mixture_of_other_formulas": [{"formula": "SrPtSn2", "space_group": "Cmcm", "share_of_atoms": 0.48, "formation_energy_eV_per_atom": -0.806, "structure_is_by_analogy": true}, {"formula": "Sr6Pt11Sn12", "space_group": "Ibam", "share_of_atoms": 0.387, "formation_energy_eV_per_atom": -0.857, "structure_is_from": "the Materials Project"}, {"formula": "PtZn3", "space_group": "I4/mmm", "share_of_atoms": 0.133, "formation_energy_eV_per_atom": -0.441, "structure_is_from": "the Materials Project"}], "energy_above_that_mixture_meV_per_atom": 23}, "notes_on_the_results": {"notes": ["No lower state came from starting with parallel or opposed spins."]}, "run_times": {"relaxation_and_ground_state": ["The learned potential PET-MAD, first guess at the structure, which DFT may not use (10 atoms): 13 s on 4 vCPUs (AMD EPYC).", "Our DFT code, r²SCAN single point, 10 runs: from 11 s (10 atoms, 128 k-points, light settings) to 36 s (20 atoms, 64 k-points, spin-polarised, light settings) on 4 vCPUs (AMD EPYC), summing to 4.0 min.", "Our DFT code, r²SCAN single point (20 atoms, 64 k-points, spin-polarised, light settings): 18 s on 16 vCPUs (AMD EPYC).", "Our DFT code, r²SCAN relaxation, 2 runs (10 atoms, 5 steps): 17 s (192 k-points) and 19 s (384 k-points) on 16 vCPUs (AMD EPYC).", "Our DFT code, r²SCAN single point with band energies (10 atoms, 196 k-points, bands at 111 k-points): 17 s on 16 vCPUs (AMD EPYC).", "Our DFT code, r²SCAN single point with density of states (10 atoms, 147 k-points, 1,176-point k-mesh for the density of states): 20 s on 16 vCPUs (AMD EPYC).", "Our DFT code, r²SCAN+SOC single point with density of states (10 atoms, 147 k-points, 1,176-point k-mesh for the density of states): 40 s on 16 vCPUs (AMD EPYC).", "Together these used 52 vCPU-minutes."]}}